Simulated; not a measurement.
{"material": "P4₂/mnm RuO₂(100) on I4/mmm TiAl₃(112)", "family": "joints between two conductors", "design": {"substrate": "TiAl3", "film": "RuO2", "fit": 1}, "method": "One abrupt interface between two stoichiometric slabs in vacuum, at 0 K, with the film strained to the substrate. Indices are on the axes of each space group's standard setting. Each crystal was relaxed beforehand in r²SCAN+rVV10 in VASP. The learned potential PET-MAD ranked its faces and endings, and with D3 chose the arrangement, and but for magnetic metals and some other magnets set the film's thinning and inner displacements and each slab's far face, which DFT holds as they are. r²SCAN+rVV10 in our DFT code (PAW, 480 eV, dipole correction) relaxed up to 6 Å on each side of the interface, and the same atoms of each slab alone, for up to three pairs of endings. The values are those of the pair with the highest work of separation less the cost of its two cuts, which is the potential's less what the bare slabs gain in DFT.", "check_against_measurements": {"summary": "The works were compared with published values for 30 pairs. The 6 pairs of solid elements, whose values rest on estimated surface energies, were 0.27 J/m² off (root mean square), but the 24 of a metal on a carbide, nitride or boride, mostly measured as liquid drops and then raised by 28% (the median by which the solid metals' calculated surface energies exceed their liquids' measured surface tensions), were 1.3 J/m² too high on average, and their differences hardly beat predicting none (1.15 against 1.26 J/m²). The work functions of 41 faces, nearly all of elements, were 0.31 eV off, and 0.11 eV too low on average. Works between other compounds, and the distance, are unchecked. About a fifth of the library was added after this comparison: most of its magnets, ordered alloys and semimetals, every crystal of over 24 atoms, and those with Pr, Nd or a noble gas.", "properties": {"work of separation": {"bar": "missed, with an error in a change of 1.18 J/m², against a bar of 0.45 and 1.44 for predicting no change", "least_change_taken_as_resolved": "1.45 J/m²"}, "contact potential": {"bar": "missed, with an error in a change of 0.41 eV, against a bar of 0.30 and 0.82 for predicting no change", "least_change_taken_as_resolved": "0.45 eV"}}}, "warnings": ["Nothing tests how far the two crystals would react in time, or whether this interface could be grown. Other faces, endings or oxygen contents can give very different values."], "caution": "Some of these results are doubtful; see the notes after them.", "substrate": {"formula": "TiAl3", "space_group": "I4/mmm", "lattice_lengths_A": [3.816, 3.816, 8.548], "face": "(112)", "cells_in_the_ending": 1, "outer_planes_before_relaxing": "TiAl₃, TiAl₃ at 2.3 Å", "on_the_relaxed_bare_face": "each element's outermost atom lies at a depth of 0.0 Å for Al and 0.2 Å for Ti", "bare_work_function_eV": 4.22}, "film": {"formula": "RuO2", "space_group": "P4_2/mnm", "lattice_lengths_A": [4.469, 4.469, 3.11], "face": "(100)", "cells_in_the_ending": 1, "outer_planes_before_relaxing": "O, Ru at 0.9 Å, O at 1.7 Å, O at 2.2 Å", "on_the_relaxed_bare_face": "each element's outermost atom lies at a depth of 0.0 Å for O and 0.9 Å for Ru", "note": "The lattice lengths are the unstrained crystal's, and the bare levels the strained film's.", "bare_work_function_eV": 5.78}, "fit": "6 cells of RuO₂(100) on 3 of TiAl₃(112), with [01-1] along [1-10], in 81.8 Å² and 180 atoms; the film is strained by −0.2% and −1.7% in the plane and +1.4% along its normal", "values": {"work_of_separation_J_per_m2": 5.25, "shortest_distance_across_A": 1.77, "contact_potential_eV": 1.57}, "standard_errors": {}, "definitions": {"work_of_separation_J_per_m2": "The energy to part the interface into two relaxed slabs, with the film still strained.", "shortest_distance_across_A": "The shortest distance between an atom of the substrate and one of the film.", "contact_potential_eV": "The film's work function less the substrate's, on the bare faces that join."}, "search": ["the learned potential PET-MAD, with D3's dispersion, relaxed 32 placings, and has a work of separation of 4.22 J/m² for this one", "TiAl₃ ends, before relaxing and in one cell of its face, in TiAl₃, TiAl₃ at 2.3 Å", "RuO₂ ends, before relaxing and in one cell of its face, in O, Ru at 0.9 Å, O at 1.7 Å, O at 2.2 Å"], "other_endings": [], "bonding": "shortest distance across 1.77 Å (O–Al, the film's atom first); contacts within 1.17 times their covalent radii and 0.7 Å of both atoms' shortest: O–Al 19.6 per nm² at 1.77–2.05 Å, O–Ti 9.8 per nm² at 1.92–2.12 Å, Ru–Ti 6.1 per nm² at 2.35–2.57 Å, Ru–Al 8.6 per nm² at 2.40–2.66 Å", "structure": {"cell_A": [[0.0, 5.396, 0.0], [-15.163, 0.0, 0.0], [0.0, 0.0, 40.32]], "symbols": "Ti Al Al Al Ti Al Al Al Ti Al Al Al Ti Al Al Al Ti Al Al Al Ti Al Al Al Ti Al Al Al Ti Al Al Al Ti Al Al Al Ti Al Al Al Ti Al Al Al Ti Al Al Al Ti Al Al Al Ti Al Al Al Ti Al Al Al Ti Al Al Al Ti Al Al Al Ti Al Al Al O Ru O O Ru O O Ru O O Ru O O Ru O O Ru O O Ru O O Ru O O Ru O O Ru O O Ru O O Ru O O Ru O O Ru O O Ru O O Ru O O Ru O O Ru O O Ru O O Ru O O Ru O O Ru O O Ru O O Ru O O Ru O O Ru O O Ru O O Ru O O Ru O O Ru O O Ru O O Ru O O Ru O O Ru O O Ru O O Ru O", "substrate_atoms": 72, "positions_from_the_learned_potential_A": [[-7.2, 2.7, 7.36], [-7.39, 0.0, 7.26], [-9.79, 1.39, 7.31], [-9.79, 4.01, 7.31], [-5.78, 0.0, 9.55], [-5.75, 2.7, 9.62], [-8.3, 4.05, 9.58], [-8.3, 1.35, 9.58], [-9.38, 2.7, 11.86], [-9.38, 5.4, 11.86], [-6.85, 1.35, 11.86], [-6.85, 4.05, 11.86], [-7.93, 0.0, 14.14], [-7.93, 2.7, 14.14], [-5.41, 4.05, 14.14], [-5.41, 1.35, 14.14], [-6.56, 2.56, 16.37], [-6.43, 5.25, 16.44], [-9.05, 1.32, 16.43], [-9.0, 4.02, 16.46], [-10.18, 0.02, 18.93], [-10.2, 2.75, 18.58], [-7.65, 3.59, 19.01], [-7.37, 1.11, 18.61], [-2.14, 2.7, 7.36], [-2.33, 0.0, 7.26], [-4.74, 1.39, 7.31], [-4.74, 4.01, 7.31], [-0.73, 0.0, 9.55], [-0.69, 2.7, 9.62], [-3.24, 4.05, 9.58], [-3.25, 1.35, 9.58], [-4.32, 2.7, 11.86], [-4.32, 5.4, 11.86], [-1.79, 1.35, 11.86], [-1.79, 4.05, 11.86], [-2.88, 5.4, 14.14], [-2.88, 2.7, 14.14], [-0.35, 4.05, 14.14], [-0.35, 1.35, 14.14], [-1.44, 2.75, 16.44], [-1.45, 0.05, 16.38], [-3.94, 1.34, 16.34], [-3.94, 4.04, 16.43], [-4.73, 0.04, 19.39], [-5.1, 2.78, 18.44], [-2.3, 4.2, 18.84], [-2.31, 1.51, 18.71], [-12.25, 2.7, 7.36], [-12.44, 0.0, 7.26], [-14.84, 1.39, 7.31], [-14.85, 4.01, 7.31], [-10.83, 0.0, 9.55], [-10.8, 2.7, 9.62], [-13.35, 4.05, 9.58], [-13.35, 1.35, 9.58], [-14.43, 2.7, 11.86], [-14.43, 5.4, 11.86], [-11.9, 1.35, 11.86], [-11.9, 4.05, 11.86], [-12.99, 0.0, 14.14], [-12.99, 2.7, 14.14], [-10.46, 4.05, 14.14], [-10.46, 1.35, 14.14], [-11.57, 2.74, 16.34], [-11.5, 0.05, 16.4], [-14.02, 1.41, 16.43], [-14.1, 4.11, 16.38], [-0.04, 0.18, 18.58], [-15.03, 2.81, 18.76], [-12.58, 4.2, 18.51], [-12.74, 1.4, 18.98], [-13.13, 1.19, 33.06], [-14.05, 2.57, 32.14], [-12.22, 2.46, 31.3], [-14.77, 1.54, 30.73], [-14.01, 5.33, 29.87], [-13.25, 3.72, 29.01], [-13.25, 1.01, 28.46], [-14.01, 2.62, 27.6], [-12.25, 2.43, 26.72], [-14.78, 1.53, 26.21], [-14.01, 5.31, 25.34], [-13.26, 3.69, 24.48], [-13.22, 0.98, 23.92], [-13.99, 2.59, 23.08], [-12.2, 2.49, 22.25], [-14.64, 1.43, 21.54], [-13.97, 5.11, 20.75], [-13.38, 3.0, 19.66], [-0.49, 2.99, 33.06], [-1.42, 4.36, 32.14], [-14.75, 4.26, 31.3], [-2.13, 3.34, 30.73], [-1.37, 1.73, 29.87], [-0.61, 0.12, 29.01], [-0.61, 2.81, 28.46], [-1.37, 4.42, 27.6], [-14.78, 4.23, 26.72], [-2.14, 3.33, 26.21], [-1.38, 1.73, 25.34], [-0.61, 0.13, 24.47], [-0.62, 2.81, 23.92], [-1.37, 4.47, 23.08], [-14.74, 4.21, 22.29], [-2.25, 3.41, 21.69], [-1.22, 2.01, 20.99], [-0.58, 4.11, 19.82], [-5.55, 1.19, 33.06], [-6.47, 2.57, 32.14], [-4.64, 2.46, 31.3], [-7.18, 1.54, 30.73], [-6.42, 5.33, 29.87], [-5.67, 3.72, 29.01], [-5.67, 1.01, 28.46], [-6.43, 2.62, 27.6], [-4.67, 2.43, 26.72], [-7.2, 1.53, 26.21], [-6.43, 5.33, 25.33], [-5.67, 3.71, 24.51], [-5.65, 1.01, 23.91], [-6.44, 2.66, 23.1], [-4.7, 2.49, 22.25], [-7.22, 1.69, 21.6], [-6.56, 0.08, 20.85], [-5.88, 3.74, 19.78], [-3.02, 4.79, 33.06], [-3.94, 0.77, 32.14], [-2.12, 0.66, 31.3], [-4.66, 5.14, 30.73], [-3.9, 3.53, 29.87], [-3.14, 1.92, 29.01], [-3.14, 4.61, 28.46], [-3.9, 0.82, 27.6], [-2.14, 0.63, 26.72], [-4.67, 5.13, 26.21], [-3.9, 3.54, 25.34], [-3.13, 1.94, 24.48], [-3.16, 4.67, 23.92], [-3.87, 0.9, 23.06], [-2.08, 0.7, 22.11], [-4.59, 5.33, 21.41], [-3.93, 3.52, 20.74], [-3.96, 1.8, 19.45], [-8.08, 2.99, 33.06], [-9.0, 4.36, 32.14], [-7.17, 4.26, 31.3], [-9.71, 3.34, 30.73], [-8.95, 1.73, 29.87], [-8.19, 0.12, 29.01], [-8.19, 2.81, 28.46], [-8.96, 4.42, 27.6], [-7.2, 4.23, 26.72], [-9.72, 3.33, 26.21], [-8.96, 1.73, 25.34], [-8.2, 0.13, 24.48], [-8.22, 2.84, 23.94], [-8.95, 4.45, 23.06], [-7.15, 4.29, 22.31], [-9.66, 3.43, 21.53], [-8.94, 1.81, 20.69], [-8.33, 5.19, 19.58], [-10.6, 4.79, 33.06], [-11.52, 0.77, 32.14], [-9.7, 0.66, 31.3], [-12.24, 5.14, 30.73], [-11.48, 3.53, 29.87], [-10.72, 1.92, 29.01], [-10.72, 4.61, 28.46], [-11.48, 0.82, 27.6], [-9.73, 0.63, 26.72], [-12.25, 5.13, 26.21], [-11.49, 3.52, 25.33], [-10.72, 1.91, 24.48], [-10.73, 4.61, 23.9], [-11.45, 0.85, 23.05], [-9.68, 0.69, 22.17], [-12.18, 5.21, 21.54], [-11.45, 3.58, 20.76], [-11.07, 1.59, 19.8]], "relaxed_positions_A": [[-7.2, 2.7, 7.36], [-7.39, 0.0, 7.26], [-9.79, 1.39, 7.31], [-9.79, 4.01, 7.31], [-5.78, 0.0, 9.55], [-5.75, 2.7, 9.62], [-8.3, 4.05, 9.58], [-8.3, 1.35, 9.58], [-9.38, 2.7, 11.86], [-9.38, 5.4, 11.86], [-6.85, 1.35, 11.86], [-6.85, 4.05, 11.86], [-7.93, 0.0, 14.14], [-7.93, 2.7, 14.14], [-5.41, 4.05, 14.14], [-5.41, 1.35, 14.14], [-6.54, 2.55, 16.44], [-6.36, 5.27, 16.5], [-9.06, 1.54, 16.3], [-9.02, 4.14, 16.62], [-10.38, 0.03, 20.87], [-10.57, 1.9, 18.68], [-7.69, 3.51, 19.07], [-7.86, 0.97, 18.74], [-2.14, 2.7, 7.36], [-2.33, 0.0, 7.26], [-4.74, 1.39, 7.31], [-4.74, 4.01, 7.31], [-0.73, 0.0, 9.55], [-0.69, 2.7, 9.62], [-3.24, 4.05, 9.58], [-3.25, 1.35, 9.58], [-4.32, 2.7, 11.86], [-4.32, 5.4, 11.86], [-1.79, 1.35, 11.86], [-1.79, 4.05, 11.86], [-2.88, 5.4, 14.14], [-2.88, 2.7, 14.14], [-0.35, 4.05, 14.14], [-0.35, 1.35, 14.14], [-1.43, 2.69, 16.55], [-1.47, -0.0, 16.4], [-3.96, 1.35, 16.41], [-3.91, 4.0, 16.4], [-4.98, 0.28, 19.68], [-5.14, 2.99, 18.55], [-2.42, 4.13, 18.88], [-2.31, 1.42, 18.94], [-12.25, 2.7, 7.36], [-12.44, 0.0, 7.26], [-14.84, 1.39, 7.31], [-14.85, 4.01, 7.31], [-10.83, 0.0, 9.55], [-10.8, 2.7, 9.62], [-13.35, 4.05, 9.58], [-13.35, 1.35, 9.58], [-14.43, 2.7, 11.86], [-14.43, 5.4, 11.86], [-11.9, 1.35, 11.86], [-11.9, 4.05, 11.86], [-12.99, 0.0, 14.14], [-12.99, 2.7, 14.14], [-10.46, 4.05, 14.14], [-10.46, 1.35, 14.14], [-11.53, 2.75, 16.28], [-11.41, 0.04, 16.36], [-14.0, 1.35, 16.45], [-14.0, 4.03, 16.48], [-0.04, -0.1, 18.55], [-14.9, 2.53, 19.04], [-12.22, 4.0, 18.64], [-13.03, 0.91, 20.25], [-13.32, 1.62, 33.32], [-14.24, 2.99, 32.4], [-12.41, 2.89, 31.56], [-14.95, 1.97, 30.99], [-14.19, 5.76, 30.13], [-13.44, 4.14, 29.27], [-13.43, 1.44, 28.72], [-14.2, 3.05, 27.86], [-12.44, 2.86, 26.98], [-14.97, 1.96, 26.47], [-14.21, 5.74, 25.58], [-13.44, 4.13, 24.71], [-13.45, 1.43, 24.17], [-14.21, 3.07, 23.3], [-12.4, 2.85, 22.5], [-15.01, 2.01, 21.83], [-15.28, 5.73, 20.86], [-13.22, 2.67, 19.75], [-0.68, 3.42, 33.32], [-1.6, 4.79, 32.4], [-14.94, 4.69, 31.56], [-2.32, 3.77, 30.99], [-1.56, 2.16, 30.13], [-0.8, 0.55, 29.27], [-0.8, 3.24, 28.72], [-1.56, 4.85, 27.86], [-14.97, 4.66, 26.98], [-2.33, 3.76, 26.47], [-1.57, 2.16, 25.59], [-0.79, 0.57, 24.72], [-0.82, 3.29, 24.17], [-1.58, 4.95, 23.33], [-14.95, 4.67, 22.47], [-2.45, 3.95, 21.94], [-1.62, 2.43, 21.14], [-0.63, 3.94, 19.87], [-5.74, 1.62, 33.32], [-6.66, 2.99, 32.4], [-4.83, 2.89, 31.56], [-7.37, 1.97, 30.99], [-6.61, 5.76, 30.13], [-5.85, 4.14, 29.27], [-5.85, 1.44, 28.72], [-6.62, 3.05, 27.86], [-4.86, 2.86, 26.98], [-7.38, 1.96, 26.47], [-6.62, 5.74, 25.6], [-5.85, 4.12, 24.75], [-5.87, 1.41, 24.16], [-6.6, 3.05, 23.35], [-4.88, 2.86, 22.47], [-7.36, 2.08, 21.86], [-6.96, 0.44, 21.08], [-6.07, 3.92, 19.89], [-3.21, 5.21, 33.32], [-4.13, 1.2, 32.4], [-2.3, 1.09, 31.56], [-4.84, 5.57, 30.99], [-4.08, 3.96, 30.13], [-3.33, 2.35, 29.27], [-3.33, 5.04, 28.72], [-4.09, 1.25, 27.86], [-2.33, 1.06, 26.98], [-4.86, 5.56, 26.47], [-4.09, 3.95, 25.59], [-3.34, 2.35, 24.71], [-3.35, 5.08, 24.2], [-4.09, 1.28, 23.3], [-2.35, 1.21, 22.44], [-4.8, 5.58, 21.61], [-4.1, 3.81, 20.92], [-4.05, 1.95, 19.6], [-8.26, 3.42, 33.32], [-9.18, 4.79, 32.4], [-7.36, 4.69, 31.56], [-9.9, 3.77, 30.99], [-9.14, 2.16, 30.13], [-8.38, 0.55, 29.27], [-8.38, 3.24, 28.72], [-9.14, 4.85, 27.86], [-7.39, 4.66, 26.98], [-9.91, 3.76, 26.47], [-9.15, 2.15, 25.61], [-8.39, 0.54, 24.76], [-8.37, 3.23, 24.22], [-9.11, 4.84, 23.4], [-7.35, 4.67, 22.56], [-9.74, 3.82, 21.69], [-8.96, 2.16, 20.69], [-8.73, 4.79, 18.38], [-10.79, 5.21, 33.32], [-11.71, 1.2, 32.4], [-9.88, 1.09, 31.56], [-12.43, 5.57, 30.99], [-11.67, 3.96, 30.13], [-10.91, 2.35, 29.27], [-10.91, 5.04, 28.72], [-11.67, 1.25, 27.86], [-9.91, 1.06, 26.98], [-12.44, 5.56, 26.47], [-11.68, 3.94, 25.6], [-10.92, 2.33, 24.76], [-10.92, 5.02, 24.2], [-11.66, 1.27, 23.4], [-9.86, 1.06, 22.42], [-12.14, 5.67, 21.65], [-11.39, 3.12, 20.82], [-11.6, 0.35, 19.16]], "largest_force_eV_per_A": 0.19}, "notes_on_the_results": {"warnings": ["The joined cell has rearranged, moving an atom of Ti in TiAl₃ by 2.2 Å and an atom of O in RuO₂ by 2.4 Å, and another search could end elsewhere.", "The crystals have begun to react or mix, and the values include that. These atoms have lost at least half of their shortest bonds to their own crystal, and are bonded to the other: 1 Ti of TiAl₃ (from Al to O) and 5 O of RuO₂ (from Ru to Al)."]}, "run_times": ["structure search with the learned potential PET-MAD and D3 (180 atoms): 534 s on 16 vCPUs (AMD EPYC).", "r²SCAN+rVV10 relaxation of a slab in our DFT code, 4 runs (72 to 180 atoms): 94 to 2,354 s each on 16 vCPUs (Intel Xeon).", "r²SCAN+rVV10 single point of a slab in our DFT code, 3 runs (72 to 180 atoms): 31 to 326 s each on 16 vCPUs (AMD EPYC, Intel Xeon)."]}